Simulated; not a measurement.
{"formula": "YAlSe3", "space_group": "Pm", "property": "relaxed structure and formation energy", "method": {"name": "r²SCAN+rVV10", "program": "dft"}, "notes": ["A learned potential took the relaxation's first steps, and DFT finished it. No distortion of lower symmetry was looked for, except any that an order of spins or orbitals brings, so the crystal may be unstable against one.", "The hull is built from a list of measured and predicted phases of these elements, in the same method. Most of those were relaxed by a learned potential and then loosely by DFT, which in a few left the potential's cell as it was.", "In our tests the cohesive energies of 22 transition metals missed by 0.4 eV per atom on average, and a compound carries its elements' errors in proportion.", "A label such as Y1 counts that element's sites, in the structure's order.", "The formation energy is relative to hcp Y (ferromagnetic in r²SCAN+rVV10, unlike the real metal; the moments lower that metal by about 40 meV per Y atom), fcc Al and trigonal Se.", "The gap in r²SCAN+rVV10 is typically 20 to 30% too narrow, by our tests."], "values": {"formation_energy_eV_per_atom": -1.53, "energy_above_hull_meV_per_atom": 64, "cohesive_energy_eV_per_atom": 4.77, "band_gap_eV": 2.01, "gap_is_direct": false, "least_direct_gap_eV": 2.05, "density_g_per_cm3": 3.78, "volume_Å3_per_atom": 30.99, "magnetic_order": "none", "dimensions_of_bonding": 3, "is_polar": true, "nearest_neighbours_Å": {"Al–Se": 2.35, "Y–Se": 2.8}, "neighbours": {"Y1": "6 Se at 2.80 to 3.06 Å [YSe₆ octahedron, angles 82 to 101°]", "Y2": "7 Se at 2.88 to 3.09 Å", "Al1 and Al2": "4 Se at 2.35 to 2.42 Å [AlSe₄, with angles of 91 to 120°]", "Se1": "2 Al at 2.42 Å (107° apart) and 1 Y at 2.86 Å", "Se2 and Se4": "2 Al at 2.38 to 2.42 Å (107 to 123° apart) and 2 Y at 2.98 to 3.09 Å", "Se3": "4 Y (2 at 2.83 and 2 at 2.90 Å)", "Se5 and Se6": "1 Al at 2.35 to 2.36 Å and 2 Y at 2.80 to 2.88 Å"}, "shortest_distances_of_other_pairs_Å": {"Y–Al": 3.46, "Y–Y": 3.8, "Al–Al": 3.88}, "lowest_mixture_of_other_formulas": [{"formula": "Y2Se3", "space_group": "Fddd", "share_of_atoms": 0.5, "formation_energy_eV_per_atom": -2.192, "structure_is_from": "the Materials Project"}, {"formula": "Al2Se3", "space_group": "Pnma", "share_of_atoms": 0.5, "formation_energy_eV_per_atom": -0.996, "structure_is_by_analogy": true}], "energy_above_that_mixture_meV_per_atom": 64}, "structure": {"cell": {"a": 8.766, "b": 3.881, "c": 10.061, "beta": 115.1}, "sites": [["Y", "1a", 0, 0, 0], ["Y", "1a", 0.1222, 0, 0.6799], ["Al", "1b", 0.188, 0.5, 0.4057], ["Al", "1b", 0.6724, 0.5, 0.7602], ["Se", "1a", 0.2527, 0, 0.2954], ["Se", "1a", 0.7655, 0, 0.6714], ["Se", "1b", 0.1715, 0.5, 0.9094], ["Se", "1b", 0.3729, 0.5, 0.6656], ["Se", "1b", 0.7789, 0.5, 0.0187], ["Se", "1b", 0.9486, 0.5, 0.4546]], "relaxed_in": "r²SCAN+rVV10", "before_relaxation": {"source": "a calculated one from the Alexandria database", "space_group": "Pm", "cell": {"a": 8.91, "b": 3.91, "c": 10.202, "beta": 114.62}, "sites": [["Y", "1a", 0, 0, 0], ["Y", "1a", 0.1302, 0, 0.6858], ["Al", "1b", 0.1915, 0.5, 0.41], ["Al", "1b", 0.6763, 0.5, 0.7632], ["Se", "1a", 0.2488, 0, 0.2946], ["Se", "1a", 0.7715, 0, 0.6758], ["Se", "1b", 0.1721, 0.5, 0.9111], ["Se", "1b", 0.3773, 0.5, 0.6673], ["Se", "1b", 0.7812, 0.5, 0.0195], ["Se", "1b", 0.9576, 0.5, 0.4651]]}}, "notes_on_the_results": {"notes": ["Through its 6 Se, Y1 shares a face with 1 Y, edges with 2 Y and 2 Al, and corners with 2 Y (Y–Se–Y 143°) and 2 Al. Through its 7 Se, Y2 shares faces with 3 Y, edges with 2 Al, and corners with 2 Y and 4 Al. Through its 4 Se, Al1 shares edges with 2 Y, and corners with 2 Y and 3 Al (Al–Se–Al 107 to 123°). Through its 4 Se, Al2 shares edges with 2 Y, and corners with 4 Y and 3 Al (Al–Se–Al 107 to 123°).", "Another structure of this formula, one from Alexandria in space group Pm too but with its atoms arranged differently, lies 39 meV per atom below the crystal. That structure has a formation energy of −1.569 eV per atom and 27.7 Å³ per atom, and is listed with 10 atoms in its primitive cell. On its own mesh of k-points, that structure's gap is 2.0 eV in r²SCAN+rVV10.", "The Al₂Se₃ in the mixture lies 5 meV per atom below a measured form, which is in space group Cc (COD 2310488).", "No moments survive from a start with parallel spins.", "The band gap is indirect, from the zone-boundary point k = (0.5, 0, −0.5) to the zone-boundary point k = (0.5, 0, 0). The least direct gap lies at the zone-boundary point k = (0.5, 0, 0). Here k is in the reciprocal axes of the conventional cell."], "on_the_method": {"known_error": "On compounds with a large volume per atom in our tests, it missed measured formation enthalpies by 0.06 eV per atom and volumes by 1.7% on average. Its competing phases and elements may have used any of our builds. Put on one zero, their energies agreed within 0.13 meV per atom in nine of ten, but about one magnetic run in fifty ended in another state."}}, "run_times": {"relaxation_and_ground_state": ["The learned potential PET-MAD, first guess at the structure, which DFT may not use (10 atoms): 18 s on 4 vCPUs (AMD EPYC).", "r²SCAN+rVV10 single point, 2 runs (10 atoms): 14 s (32 k-points, spin-polarised) and 23 s (120 k-points) on 4 vCPUs (AMD EPYC).", "r²SCAN+rVV10 relaxation (10 atoms, 32 k-points, 7 steps): 13 s on 16 vCPUs (AMD EPYC).", "r²SCAN+rVV10 single point with band energies (10 atoms, 32 k-points, bands at 86 k-points): 16 s on 16 vCPUs (AMD EPYC).", "r²SCAN+rVV10 single point with band energies (10 atoms, 32 k-points, bands at 33 k-points): 23 s on 4 vCPUs (AMD EPYC).", "Together these used 13 vCPU-minutes."]}}